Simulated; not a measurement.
{"step": "RuO(C6H6)* → RuO* + C6H6*", "abbreviations": {"C6H6": "benzene, C6H6"}, "face": "Ru(0001)", "about": "Part of a network of reactions for the thermal atomic layer deposition of Ru on itself. The slab was cut from the crystal at rev-vdW-DF2's lattice (a = 2.711, c = 4.276 Å), and is 6.4 Å thick, with its lowest 50% of atoms held. In rev-vdW-DF2's tests of this slab with Cl, CO and an adatom, a finer k-mesh than the energies' moved an energy of adsorption by up to 0.01 eV (0.5%), a wider cell (where the site was the same) by 0.01 eV (0.6%), and more held layers by 0.07 eV (3.3%), where the percentages are of those energies' mean size.", "method": "Plane-wave PAW DFT in our DFT code. rev-vdW-DF2 made the structures and vibrations, from starts that learned potentials proposed, and r²SCAN+rVV10, optB88-vdW and RPBE are single points on those structures. optB88-vdW is close kin to rev-vdW-DF2, so their agreement shows little, and RPBE has no dispersion, so it binds large fragments too weakly. A star marks what is adsorbed. Each fragment is alone in its cell on a clean face, where a film that grows is crowded and rough. Energies are electronic, with no zero-point energy unless they say so. The slab is Ru64, with its lowest 32 atoms held, in a cell of 1.02 nm² by 22.5 Å, with a dipole correction. Its k-mesh is 2×2 shifted for structures and 3×3 shifted for energies, which are extrapolated from a Gaussian smearing of 0.2 eV. Each energy had a search for lower electronic states. rev-vdW-DF2's also tested for a magnet, and the other methods have spin only where it found one. Wavenumbers are with the slab held still, so by the reduced mass the stretch of a bond to one of its atoms is too low, by up to about half where that atom is much the lighter. Reactants and products are each at their lowest found, and apart, from runs that aren't among those timed here. Atoms count as bonded within 1.22 times the sum of their covalent radii plus 0.1 Å, and hollows of different stacking aren't told apart.", "search": "The learned potential PET-MAD began 32 scans, and refined the lowest, which it also tried at 24 other places. Another learned potential climbed from 32 copies of the lowest tops. DFT tried 2 of the lowest paths, and a lower one may exist. Moves between sites and conformers are taken to be faster than the step. One calculator jumped between all these structures, which is the likely cause of any warning on its trajectory's energy.", "known_errors": ["Against 15 barriers of small molecules on Ru, Rh, Ir and NiAl, derived from measurements (three are those of functionals that match molecular beams, one of them RPBE), the mean absolute error was 0.41 eV (46% of the mean size) in rev-vdW-DF2, 0.50 (55%) in r²SCAN+rVV10, 0.35 (39%) in optB88-vdW and 0.16 (18%) in RPBE. On average rev-vdW-DF2 put the 7 from the gas 0.56 eV (77%) too low, the 5 splittings on the surface 0.29 eV (31%) too low and the 3 recombinations 0.28 eV (22%) too high. In rev-vdW-DF2, 29 differences between them of over 0.2 eV (0.87 on average) were 58% off, and 86% had the right sign. So rev-vdW-DF2 missed our pass mark (0.2 eV and 25%, with differences under 50% off and 85% right in sign). RPBE met it. Trends between faces are barely tested. No measured case had a halogen, a precursor or a large ligand, or was on Mo or a silicide.", "In all 26 whole reactions that were checked against tabulated enthalpies (of metal halides, carbonyls and RuO₄), all four methods put the way from the gaseous precursor to the film too far uphill, by a mean 1.6 to 1.9 eV a molecule (47% to 57% of the mean size). Their spread doesn't show this error, and how it's shared among the steps is unknown.", "A random 162 steps were searched again on PET-MAD alone, about three times as hard and from another seed. In rev-vdW-DF2 its top was over 0.1 eV lower (about 14% of a typical barrier) in 24, and that much higher in 11. Only 10 of the lower ones were converged saddles that lead to the products, and those were at most 0.5 eV lower.", "As a test of the program alone, VASP made r²SCAN+rVV10 single points on the same structures for 1099 steps of smaller fragments without spin. Its barriers differed from our DFT code's by a mean 0.004 eV (0.6% of their mean size), and by at most 0.03."], "outcome": "The top is a saddle that was converged on DFT's forces, with a negative curvature along its mode. DFT relaxations from its two sides gave the structures before and after it. Those could stop at 0.05 eV/Å, so either may be a shelf and no true minimum.", "top_above_the_reactants_eV": {"rev-vdW-DF2": 0.27, "r²SCAN+rVV10": 0.28, "optB88-vdW": 0.26, "RPBE": 0.3, "range": "0.04 eV, 14% of their mean size (0.02 eV without RPBE)"}, "reaction_energy_eV": {"rev-vdW-DF2": -0.41, "r²SCAN+rVV10": -0.35, "optB88-vdW": -0.4, "RPBE": -0.69, "range": "0.34 eV, 74% of their mean size (0.06 eV without RPBE)", "signs": "agree"}, "rates": {"about": "By transition-state theory, at kT/h over the highest in free energy of the top and the two sides, with no tunnelling, diffusion or count of equivalent paths. Where two fragments meet, a constant is per site, and is to be multiplied by both coverages. The adsorbate's atoms vibrate harmonically on a rigid slab, with imaginary modes and those under 50 cm⁻¹ raised to that, which understates the entropy of what is loosely bound.", "°C": [200, 300, 400], "forward": {"rev-vdW-DF2_zero_point_change_to_the_top_eV": -0.01, "rev-vdW-DF2_prefactor_over_the_top_at_300_°C_per_s": "6.3e+12", "log10_rate_constant_per_s": {"rev-vdW-DF2": [10.0, 10.5, 10.9], "r²SCAN+rVV10": [9.9, 10.4, 10.8], "optB88-vdW": [10.1, 10.6, 10.9], "RPBE": [9.6, 10.2, 10.6], "range": [0.5, 0.4, 0.3], "range_without_RPBE": [0.2, 0.2, 0.1]}}, "backward": {"rev-vdW-DF2_zero_point_change_to_the_top_eV": 0.0, "rev-vdW-DF2_prefactor_over_the_top_at_300_°C_per_s": "3.6e+11", "log10_rate_constant_per_s": {"rev-vdW-DF2": [4.3, 5.6, 6.5], "r²SCAN+rVV10": [4.9, 6.0, 6.8], "optB88-vdW": [4.5, 5.8, 6.6], "RPBE": [1.0, 2.8, 4.1], "range": [3.9, 3.2, 2.7], "range_without_RPBE": [0.6, 0.4, 0.3]}}}, "in_rev-vdW-DF2": {"apart": {"RuO(C6H6)*": "Ru to 3 Ru; C to 1 Ru (×6); O to 1 Ru", "RuO*": "Ru to 3 Ru", "C6H6*": "C to 1 Ru (×3)"}, "along_the_path": {"before": {"eV_against_the_top_on_the_structures_mesh": -0.26, "parting_Ru1–C10_Å": 2.52, "bonded": "Ru to 3 Ru; C to 1 Ru (×6); O to 1 Ru"}, "top": {"eV_against_the_top_on_the_structures_mesh": 0.0, "parting_Ru1–C10_Å": 3.18, "bonded": "Ru to 3 Ru; C to 1 Ru (×5); C to 2 Ru; O to 1 Ru"}, "after": {"eV_against_the_top_on_the_structures_mesh": -0.48, "parting_Ru1–C10_Å": 4.16, "bonded": "Ru to 3 Ru; C to 1 Ru (×6); O to 1 Ru"}}, "at_the_top": {"bonds_to_the_slab_Å": {"Ru1–Ru(s)": [2.35, 2.35, 2.54], "C2–Ru(s)": [2.28], "C4–Ru(s)": [2.44, 2.52], "C6–Ru(s)": [2.16], "C8–Ru(s)": [2.49], "C10–Ru(s)": [2.24], "C12–Ru(s)": [2.24], "O14–Ru(s)": [2.01]}, "own_bonds_Å": {"C2–C4": 1.46, "C4–C6": 1.45, "C6–C8": 1.44, "C8–C10": 1.44, "C2–C12": 1.43, "C10–C12": 1.47, "Ru1–O14": 1.85}, "bader_charge_e": -0.82, "bader_charges_e": {"Ru1": 0.37, "C2": -0.1, "C4": -0.14, "C6": -0.11, "C8": -0.1, "C10": -0.11, "C12": -0.1, "O14": -0.83}, "work_function_eV": {"clean": 5.3, "with_it": 4.32}, "d_band_centre_of_the_bonded_atoms_when_clean_eV": -1.46, "largest_move_of_a_slab_atom_Å": 0.2, "wavenumbers_cm-1": "85i 87 105 113 126 168 195 246 260 316 354 407 463 523 548 588 641 738 753 793 816 853 862 882 919 933 983 1076 1110 1122 1283 1315 1356 1365 1385 1411 2957 2994 3009 3055 3057 3067", "structure_Å": "Ru1 0.00 0.00 1.73; C2 -3.18 -3.71 2.17; H3 -4.18 -3.46 2.53; C4 -2.82 -5.12 2.10; H5 -3.54 -5.86 2.45; C6 -1.42 -5.47 2.19; H7 -1.14 -6.47 2.55; C8 -0.41 -4.45 2.16; H9 0.61 -4.75 2.45; C10 -0.74 -3.05 2.22; H11 -0.07 -2.42 2.82; C12 -2.17 -2.70 2.23; H13 -2.45 -1.73 2.65; O14 0.03 1.81 2.10; Ru(s) -1.52 -0.59 0.03; Ru(s) 1.49 -0.65 0.04; Ru(s) -0.03 1.95 0.10; Ru(s) -2.80 -2.86 0.09; Ru(s) -1.37 -5.30 0.04; Ru(s) -4.09 -5.25 0.02; Ru(s) -0.05 -2.90 0.10"}}, "notes_on_the_results": {"doubts": ["RuO(C6H6)* has a ring that lies on the slab, and holds its Ru by only one carbon, so it's well on the way to splitting."]}, "run_times": ["a search for a fragment's poses with the learned potential PET-MAD (78 atoms): 436 s on 16 vCPUs (AMD EPYC).", "a search for a step's saddles with the learned potential PET-MAD (78 atoms): 1,960 s on 16 vCPUs (AMD EPYC).", "rev-vdW-DF2 search for a saddle and its ends in our DFT code, with the learned potential PET-MAD choosing the steps (78 atoms): 583 s on 16 vCPUs (AMD EPYC).", "rev-vdW-DF2 relaxation of a slab in our DFT code (64 atoms): 29 s on 16 vCPUs (AMD EPYC).", "rev-vdW-DF2 single point on a slab in our DFT code, with a search for lower electronic states, 3 runs (64 to 78 atoms): 16 to 311 s each on 16 vCPUs (AMD EPYC).", "r²SCAN+rVV10 single point on a slab in our DFT code, with a search for lower electronic states, 2 runs (64 to 78 atoms): 130 to 189 s each on 16 vCPUs (AMD EPYC).", "optB88-vdW single point on a slab in our DFT code, with a search for lower electronic states, 2 runs (64 to 78 atoms): 32 to 64 s each on 16 vCPUs (AMD EPYC).", "RPBE single point on a slab in our DFT code, with a search for lower electronic states, 2 runs (64 to 78 atoms): 24 to 53 s each on 16 vCPUs (AMD EPYC).", "searches for saddles and their ends with a learned potential, and not DFT (78 atoms): 17 s on one shared H100.", "rev-vdW-DF2 force constants of an adsorbate by finite differences in our DFT code, 3 runs (78 atoms): 376 to 482 s each on 16 vCPUs (AMD EPYC)."]}